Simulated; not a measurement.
{"series": "Zr adatoms on Si(111), with different endings", "what_changes": "the surface's ending", "about": "These values are gathered from the members' own records, and the series may have further members that aren't given here. A pair of members is compared in the methods that have both. The methods disagree on it if two put it in opposite orders, each by more than any stated margin, and it's otherwise too close to tell if one is within that margin. Signs are counted likewise. A percentage is null where the mean size is within the margin. Agreement between methods doesn't show that they're right.", "quantities": [{"quantity": "adsorption energy, in eV", "methods_and_checks": ["Plane-wave PAW in the DFT code. Sites and paths were searched on a learned potential that was corrected to each member's first method, and were converged in every semilocal one, while any hybrid's values are single points. An adsorption energy is from the clean slab and the free atom, and is negative where the atom binds. Against 26 measured adsorption energies of metal atoms, nearly all on metals, r²SCAN+rVV10's median error is 26% (0.53 eV; always guessing the measured median gives 15%), and it binds too strongly in 21. That misses our mark of 10%."], "members": [{"member": "Si(111), with one CH₃ on each top Si atom", "note": "Its own record lists a doubt, and the adatom is only metastable on the surface. A rearranged structure has an adsorption energy of -3.08 eV in r²SCAN+rVV10. The search's lowest site opens no bond of the surface's caps. A separate start, with the atom inside one of the surface's bonds to H, ended with one C–H bond open, 0.83 eV higher in r²SCAN+rVV10. That is only a local minimum, and other such structures, which can be far lower, weren't sought.", "r²SCAN+rVV10": -2.449, "rev-vdW-DF2": -2.738, "PBEsol": -3.817, "HSE06+D3(BJ)": -2.759}, {"member": "Si(111), with one F on each top Si atom", "note": "Its own record lists a doubt, and the adatom is only metastable on the surface. A rearranged structure has an adsorption energy of -6.63 eV in r²SCAN+rVV10.", "r²SCAN+rVV10": -2.967, "rev-vdW-DF2": -3.182, "PBEsol": -4.024, "HSE06+D3(BJ)": -3.101}, {"member": "Si(111), with one H on each top Si atom", "note": "Its own record lists a doubt, and the adatom is only metastable on the surface. A rearranged structure has an adsorption energy of -4.12 eV in r²SCAN+rVV10. Its lowest site has opened a bond of the surface's caps.", "r²SCAN+rVV10": -3.546, "rev-vdW-DF2": -3.969, "PBEsol": -4.596, "HSE06+D3(BJ)": -3.867}], "agreement": {"margin": 0.02, "all methods": {"on_each_member's_sign": {"agree": 3, "disagree": 0}, "on_each_pair's_order": {"agree": 3, "disagree": 0}}, "rev-vdW-DF2 against r²SCAN+rVV10": {"on_each_member's_sign": {"agree": 3, "disagree": 0}, "on_each_pair's_order": {"agree": 3, "disagree": 0}, "mean_difference": -0.309, "mean_absolute_difference_as_percent_of_the_mean_size": 10.3, "mean_absolute_difference_in_changes_between_members_as_percent_of_their_mean_size": 19.0}, "PBEsol against r²SCAN+rVV10": {"on_each_member's_sign": {"agree": 3, "disagree": 0}, "on_each_pair's_order": {"agree": 3, "disagree": 0}, "mean_difference": -1.16, "mean_absolute_difference_as_percent_of_the_mean_size": 38.8, "mean_absolute_difference_in_changes_between_members_as_percent_of_their_mean_size": 29.0}, "HSE06+D3(BJ) against r²SCAN+rVV10": {"on_each_member's_sign": {"agree": 3, "disagree": 0}, "on_each_pair's_order": {"agree": 3, "disagree": 0}, "mean_difference": -0.255, "mean_absolute_difference_as_percent_of_the_mean_size": 8.5, "mean_absolute_difference_in_changes_between_members_as_percent_of_their_mean_size": 17.0}}}]}